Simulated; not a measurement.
{"formula": "ZrSnS3", "space_group": "Pnma", "property": "the optical frequencies, with the atoms that move in each", "method": {"name": "lattice dynamics at Γ, starting from the crystal as relaxed in RPBE", "program": "our DFT code", "run_in": "RPBE", "as_run": ["Our DFT code calculated the vibrations at Γ by perturbation theory in RPBE, for the relaxed crystal."], "in_general": "The harmonic frequencies at the zone centre of the primitive cell are calculated in the ground state's own method and magnetic order, for a metal or an insulator. They leave out the longitudinal shift, anharmonicity and the rest of the zone, so they can't show that a crystal is stable. Against 15 or more crystals' measurements, r²SCAN's and HSE06's highest frequency was typically 2 or 3% off, more if soft. Our DFT code gives the force constants, or VASP the forces on displaced atoms, from which our own scripts take them. The scripts impose the crystal's symmetry and the acoustic sum rule, and find the modes."}, "notes": ["Our DFT code calculated the vibrations at Γ by perturbation theory in RPBE, for the relaxed crystal."], "caution": "Some of these results are doubtful; see the notes after them.", "values": {"lowest_optical_vibration_at_Γ_in_cm⁻¹": 5, "highest_vibration_at_Γ_without_the_longitudinal_shift_in_cm⁻¹": 314}, "structure": {"cell": {"a": 10.752, "b": 3.776, "c": 17.369}, "sites": [["Zr", "4c", 0.1292, 0.25, 0.0494], ["Sn", "4c", 0.1274, 0.25, 0.6518], ["S", "4c", 0.0264, 0.25, 0.9142], ["S", "4c", 0.2157, 0.25, 0.5104], ["S", "4c", 0.2151, 0.25, 0.1891]], "relaxed_in": "RPBE", "starting_structure": "a measured one from the Crystallography Open Database"}, "notes_on_the_results": {"notes": ["Optical vibrations at Γ in cm⁻¹, each with the element that has the largest share of its kinetic energy: 5 (39% Sn), 9 (38% Sn), 9 (43% Sn), 11 (71% Sn), 11 (71% Sn), 31 (43% Sn), 32 (38% Sn), 44 (68% Sn), 44 (68% Sn), 55 (66% Zr), 56 (67% Zr), 63 (52% Zr), 63 (52% Zr), 71 (82% Zr), 71 (82% Zr), 71 (72% Sn), 72 (71% Sn), 122 (46% Sn), 124 (46% Sn), 136 (74% S), 136 (74% S), 150 (50% Zr), 150 (51% Zr), 158 (93% S), 158 (93% S), 214 (94% S), 215 (94% S), 217 (88% S), 217 (88% S), 218 (93% S), 218 (93% S), 221 (83% S), 222 (84% S), 223 (90% S), 223 (90% S), 232 (100% S), 232 (100% S), 237 (82% S), 237 (82% S), 250 (73% S), 251 (94% S), 256 (90% S), 267 (74% S), 268 (84% S), 270 (83% S), 281 (80% S), 286 (80% S), 286 (82% S), 287 (84% S), 293 (90% S), 293 (91% S), 301 (72% S), 304 (68% S), 304 (78% S), 305 (91% S), 306 (76% S), 314 (64% S). In a polar crystal these are the transverse frequencies.", "The lowest frequency is too near zero to tell whether the crystal would distort, since for such a vibration a real one under 20 cm⁻¹ can't be told from an imaginary one.", "Each element's frequency in cm⁻¹, if one of its atoms moved in every primitive cell, all in step, with the other atoms held, as a root mean square over sites and directions: Zr 157, Sn 116 and S 230. That leaves out the forces between an atom and its own copies, the nearest 3.8 Å away, so an atom that moved alone could be far faster. The root mean square of all the frequencies at Γ, with the three acoustic ones as zero, is 199 cm⁻¹."], "on_the_method": {"caveats": ["The lowest frequency is too near zero to tell whether the crystal would distort, since for such a vibration a real one under 20 cm⁻¹ can't be told from an imaginary one.", "Its layers, chains or molecules are all but unbound in this functional, so its volume probably depends on where the relaxation stopped."]}}, "run_times": {"this_calculation": ["Our DFT code, RPBE DFPT Γ-point phonons with their ground state, 2 runs (20 atoms): 54 s (32 k-points) and 3.0 min (144 k-points) on 16 vCPUs (AMD EPYC)."]}}